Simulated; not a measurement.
{"formula": "Ba2PtInO6", "space_group": "Fm-3m", "property": "magnetic ground state among collinear orders", "method": {"name": "r²SCAN", "program": "dft", "known_error": "On oxides and halides that come out as metals without a U in our tests, it told rightly whether a magnet has a net moment or is an antiferromagnet in 25 of 44, and gave moments to 32 of 38 that have no magnetic order. Its competing phases and elements may have used any of our builds. Put on one zero, their energies agreed within 0.13 meV per atom in nine of ten, but about one magnetic run in fifty ended in another state."}, "notes": ["The moments are spins alone, and a site's is that within a sphere whose radius is about 0.4 of its atom's shortest bond.", "The values with spin–orbit coupling rest on a further run, with no atom moved and the spins started along c. All the others leave it out.", "Without a U, r²SCAN can turn an insulating oxide or halide with moments into a metal.", "The magnetic orders were compared without spin–orbit coupling, which is strong on Pt, and can change which is lowest.", "r²SCAN can give a metal moments that are too large, or that the real one lacks, and can choose the wrong order."], "caution": "Some of these results are doubtful; see the notes after them.", "values": {"magnetic_order": "ferromagnetic", "kind_of_order_is_decided_in_this_method": true, "net_moment_μB_per_formula_unit": 1.0, "magnetisation_T": 0.083, "site_moments_μB": {"Pt": 0.32, "O": 0.09}, "spin_polarisation_at_fermi_level_percent": -96, "whole_band_gap_of_the_insulating_spin_eV": 0.91, "with_spin_orbit": {"sizes_of_spin_moments_μB": {"Pt": 0.12}, "net_spin_moment_μB_per_formula_unit": 0.35}, "without_it_on_the_same_k_points": {"sizes_of_spin_moments_μB": {"Pt": 0.32}, "net_spin_moment_μB_per_formula_unit": 1.0}, "list_of_orders": [{"order": "parallel spins", "energy_meV_per_magnetic_atom": 0}, {"order": "spins opposed in 1/4 of the Pt–Pt pairs at 5.83 Å", "energy_meV_per_magnetic_atom": 16.1}, {"order": "no moments", "energy_meV_per_magnetic_atom": 26}, {"order": "spins opposed in half of the Pt–Pt pairs at 5.83 Å", "energy_meV_per_magnetic_atom": 29}]}, "structure": {"cell": {"a": 8.239}, "sites": [["Ba", "8c", 0.25, 0.25, 0.25], ["Pt", "4a", 0, 0, 0], ["In", "4b", 0.5, 0.5, 0.5], ["O", "24e", 0.2414, 0, 0]], "relaxed_in": "r²SCAN", "starting_structure": "a calculated one from the Alexandria database"}, "ground_state": {"method": "r²SCAN", "program": "dft", "energy_above_hull_meV_per_atom": 8}, "notes_on_the_results": {"notes": ["By their coarse meshes of k-points, the list's energies can be several meV off.", "The polarisation is averaged over about 0.1 eV, and is negative since it favours the minority spin.", "This is the lowest state found from nine collinear starts. The list's distances and energies, per Pt, are from rougher runs with fewer k-points, on the structure relaxed from parallel spins. With the full k-points, and relaxed only where that promised a gain, the best other state, which has no moments, lies 32 meV per Pt higher. An order that turns over less often, as with two layers up and two down, or unevenly, as with one spin in four, lies closer to parallel spins, at +13.6 meV per Pt with the full k-points, but isn't counted as the best other state. The list leaves out further states, from +35 up.", "The Pt ions lie on a symmetry axis and, by a rough count from the net moment, may have their d level partly filled. Uniform strains that split it led to no clearly lower state, but no run started from a Jahn–Teller distortion that alternates from ion to ion. So r²SCAN could have missed a gap that needs such a distortion, or an order of the orbitals or charges.", "It is a half-metal, with its gap in the majority spin."]}}